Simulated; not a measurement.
{"formula": "La4Au9Al13", "space_group": "P-6m2", "property": "electric field gradients and quadrupole couplings", "method": {"name": "r²SCAN", "program": "dft", "known_error": "These runs use's own PAW data, which differ from the ground state's."}, "notes": ["The gradients are for atoms at rest. Vzz is the tensor's principal value of largest size. A coupling is the size of eQVzz/h, for the isotope's tabulated quadrupole moment Q (Stone, IAEA, INDC(NDS)-0833, 2021). A site's number counts its element's sites in the structure's order.", "Spin–orbit coupling is left out, which can move the gradients at and beside Au. In our tests it moved some heavy elements' by next to nothing, and Bi's in Bi₂Se₃ by over half."], "caution": "Some of these results are doubtful; see the notes after them.", "values": {"sites": {"La1": {"Vzz_1e21_V_per_m2": -11.9, "asymmetry": 0.0, "isotope": "139La", "quadrupole_coupling_size_MHz": 59.0, "highest_NQR_line_MHz": 12.7}, "La2": {"Vzz_1e21_V_per_m2": -6.72, "asymmetry": 0.86, "isotope": "139La", "quadrupole_coupling_size_MHz": 33.5, "highest_NQR_line_MHz": 6.61}, "Au1": {"Vzz_1e21_V_per_m2": -3.21, "asymmetry": 0.37, "Vzz_axis": "at right angles to c", "isotope": "197Au", "quadrupole_coupling_size_MHz": 42.5, "highest_NQR_line_MHz": 21.7}, "Au2": {"Vzz_1e21_V_per_m2": 3.46, "asymmetry": 0.21, "Vzz_axis": "at right angles to c", "isotope": "197Au", "quadrupole_coupling_size_MHz": 45.7, "highest_NQR_line_MHz": 23.0}, "Au3": {"Vzz_1e21_V_per_m2": -7.29, "asymmetry": 0.6, "Vzz_axis": "along c", "isotope": "197Au", "quadrupole_coupling_size_MHz": 96.4, "highest_NQR_line_MHz": 51.0}, "Al1": {"Vzz_1e21_V_per_m2": 2.78, "asymmetry": 0.0, "isotope": "27Al", "quadrupole_coupling_size_MHz": 9.87, "highest_NQR_line_MHz": 2.96}, "Al2": {"Vzz_1e21_V_per_m2": 1.08, "asymmetry": 0.83, "isotope": "27Al", "quadrupole_coupling_size_MHz": 3.85, "highest_NQR_line_MHz": 1.05}, "Al3": {"Vzz_1e21_V_per_m2": -0.37, "asymmetry": 0.15, "isotope": "27Al", "quadrupole_coupling_size_MHz": 1.3, "highest_NQR_line_MHz": 0.389}, "Al4": {"Vzz_1e21_V_per_m2": -1.38, "asymmetry": 0.21, "isotope": "27Al", "quadrupole_coupling_size_MHz": 4.9, "highest_NQR_line_MHz": 1.46}}}, "structure": {"cell": {"a": 11.726, "c": 4.287}, "sites": [["La", "1a", 0, 0, 0], ["La", "3k", 0.4627, 0.5373, 0.5], ["Au", "3j", 0.2077, 0.7923, 0], ["Au", "3j", 0.5816, 0.4184, 0], ["Au", "3k", 0.8753, 0.1247, 0.5], ["Al", "1c", "1/3", "2/3", 0], ["Al", "3k", 0.1346, 0.8654, 0.5], ["Al", "3k", 0.7486, 0.2514, 0.5], ["Al", "6l", 0.3232, 0.0432, 0]], "relaxed_in": "r²SCAN", "starting_structure": "a guess, made by putting other elements into another crystal's structure, and relaxing or resizing it with learned potentials"}, "ground_state": {"method": "r²SCAN", "program": "dft", "energy_above_hull_meV_per_atom": 0, "magnetic_order": "none"}, "notes_on_the_results": {"notes": ["At Au1, a coarser mesh of k-points changes the gradient by 23%.", "At Au3, a coarser mesh of k-points changes the gradient by 11%.", "By Löwdin's projections in the DFT code, Au1's d orbitals hold 9.51 electrons, and dxy + dx²−y² − (dxz + dyz)/2 − dz² is +0.01, with z along the axis of Vzz; Au2's d orbitals hold 9.56 electrons, and dxy + dx²−y² − (dxz + dyz)/2 − dz² is −0.04, with z along the axis of Vzz; Au3's d orbitals hold 9.51 electrons, and dxy + dx²−y² − (dxz + dyz)/2 − dz² is +0.01, with z along the axis of Vzz. These counts move charge from anions to cations, so they compare only between sites with like neighbours, and to about 0.03 electron. A positive imbalance makes Vzz more positive, but uneven p orbitals, which aren't counted, often outweigh it.", "The gradient at Au1, Au2 and Au3 is less sure than the known error says. Those of linear gold(I) were 11 to 38% too small, and those of square-planar gold(III) up to 1.9 mm/s off, most of all where the measured one is near zero.", "At La1, La2, Al1, Al2, Al3 and Al4, a coarser mesh of k-points may change the gradient by up to a quarter, or by 0.04 × 10²¹ V/m² where it is small.", "Where the asymmetry is near 1, Vzz's sign and axis say little."]}, "run_times": {"this_property": ["r²SCAN single point with electric field gradients (26 atoms, 300 k-points): 5.5 min on 4 vCPUs (Intel Xeon).", "r²SCAN single point with electric field gradients on a coarser k-mesh as a check (26 atoms, 160 k-points): 75 s on 4 vCPUs (Intel Xeon).", "r²SCAN single point (26 atoms, 300 k-points): 45 s on 16 vCPUs (Intel Xeon).", "Together these used 39 vCPU-minutes."]}}